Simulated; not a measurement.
{"formula": "Sc2Mg2PtAuZn2", "space_group": "P-4m2", "property": "relaxed structure and formation energy", "method": {"name": "r²SCAN", "program": "dft", "known_error": "On alloys and other crystals with few anions or none in our tests, it missed measured formation enthalpies by 0.05 eV per atom and volumes by 1.5% on average. Its competing phases and elements may have used any of our builds. Put on one zero, their energies agreed within 0.13 meV per atom in nine of ten, but about one magnetic run in fifty ended in another state."}, "notes": ["A learned potential took the relaxation's first steps, and DFT finished it. No distortion of lower symmetry was looked for, except any that an order of spins or orbitals brings, so the crystal may be unstable against one.", "The values with spin–orbit coupling rest on a further run, with no atom moved. All the others leave it out.", "The hull is built from a list of measured and predicted phases of these elements, in the same method. Most of those were relaxed by a learned potential and then loosely by DFT, which in a few left the potential's cell as it was.", "In our tests the cohesive energies of 22 transition metals missed by 0.4 eV per atom on average, and a compound carries its elements' errors in proportion.", "The states at the Fermi level are averaged over about 0.1 eV.", "A label such as Zn1 counts that element's sites, in the structure's order.", "The formation energy is relative to hcp Sc (ferromagnetic in r²SCAN, unlike the real metal; the moments lower that metal by about 40 meV per Sc atom), hcp Mg, fcc Pt, fcc Au and hcp Zn.", "Our list of phases has no other structure of this formula, so none was compared."], "structure": {"cell": {"a": 4.609, "c": 6.556}, "sites": [["Sc", "2g", 0, 0.5, 0.2425], ["Mg", "2g", 0, 0.5, 0.7535], ["Pt", "1a", 0, 0, 0], ["Au", "1c", 0.5, 0.5, 0.5], ["Zn", "1b", 0.5, 0.5, 0], ["Zn", "1d", 0, 0, 0.5]], "relaxed_in": "r²SCAN", "before_relaxation": {"source": "a calculated one from the Open Quantum Materials Database", "space_group": "P-4m2", "cell": {"a": 4.646, "c": 6.585}, "sites": [["Sc", "2g", 0, 0.5, 0.2425], ["Mg", "2g", 0, 0.5, 0.7543], ["Pt", "1a", 0, 0, 0], ["Au", "1c", 0.5, 0.5, 0.5], ["Zn", "1b", 0.5, 0.5, 0], ["Zn", "1d", 0, 0, 0.5]]}}, "values": {"formation_energy_eV_per_atom": -0.663, "energy_above_hull_meV_per_atom": 28, "cohesive_energy_eV_per_atom": 3.6, "band_gap_eV": 0.0, "states_at_fermi_level_per_eV_per_atom": 0.5, "unenhanced_sommerfeld_coefficient_mJ_per_K2_per_mol_of_atoms": 1.18, "density_g_per_cm3": 7.89, "volume_Å3_per_atom": 17.41, "magnetic_order": "none", "formation_energy_with_spin_orbit_eV_per_atom": -0.666, "band_gap_with_spin_orbit_eV": 0.0, "states_at_fermi_level_with_spin_orbit_per_eV_per_atom": 0.49, "dimensions_of_bonding": 3, "is_polar": false, "nearest_neighbours_Å": {"Sc–Pt": 2.8, "Sc–Zn": 2.8, "Mg–Pt": 2.81, "Mg–Zn": 2.81, "Mg–Au": 2.84}, "neighbours": {"Sc": "2 Pt at 2.80 Å, 4 Zn (2 at 2.80 and 2 at 2.86 Å), 2 Au at 2.86 Å and 6 Mg (1 at 3.21, 4 at 3.26 and 1 at 3.35 Å)", "Mg": "2 Pt at 2.81 Å, 4 Zn (2 at 2.81 and 2 at 2.84 Å), 2 Au at 2.84 Å and 6 Sc (1 at 3.21, 4 at 3.26 and 1 at 3.35 Å)", "Pt": "4 Sc at 2.80 Å, 4 Mg at 2.81 Å and 6 Zn (4 at 3.26 and 2 at 3.28 Å)", "Au": "4 Mg at 2.84 Å, 4 Sc at 2.86 Å and 6 Zn (4 at 3.26 and 2 at 3.28 Å)", "Zn1": "4 Sc at 2.80 Å, 4 Mg at 2.81 Å, 4 Pt at 3.26 Å and 2 Au at 3.28 Å", "Zn2": "4 Mg at 2.84 Å, 4 Sc at 2.86 Å, 4 Au at 3.26 Å and 2 Pt at 3.28 Å"}, "lowest_mixture_of_other_formulas": [{"formula": "ScPtZn", "space_group": "Cmcm", "share_of_atoms": 0.375, "formation_energy_eV_per_atom": -1.015, "structure_is_from": "the Materials Project"}, {"formula": "Mg3Au", "space_group": "P6_3cm", "share_of_atoms": 0.25, "formation_energy_eV_per_atom": -0.434, "structure_is_from": "the Materials Project"}, {"formula": "ScZn2", "space_group": "P6/mmm", "share_of_atoms": 0.188, "formation_energy_eV_per_atom": -0.407, "structure_is_by_analogy": true}, {"formula": "ScMgAu", "space_group": "Pnma", "share_of_atoms": 0.188, "formation_energy_eV_per_atom": -0.667, "structure_is_from": "OQMD"}], "energy_above_that_mixture_meV_per_atom": 28}, "notes_on_the_results": {"notes": ["No lower state came from starting with parallel or opposed spins."]}, "run_times": {"relaxation_and_ground_state": ["The learned potential PET-MAD, first guess at the structure, which DFT may not use (8 atoms): 10 s on 4 vCPUs (Intel Xeon).", "r²SCAN single point, 9 runs: from 12 s (8 atoms, 256 k-points, light settings) to 36 s (16 atoms, 128 k-points, spin-polarised, light settings) on 4 vCPUs (AMD EPYC), summing to 3.1 min.", "r²SCAN single point, 2 runs (16 atoms, 128 k-points, spin-polarised, light settings): 17 to 19 s each on 16 vCPUs (AMD EPYC).", "r²SCAN relaxation (8 atoms, 256 k-points, 4 steps): 19 s on 4 vCPUs (AMD EPYC).", "r²SCAN single point with band energies (8 atoms, 288 k-points, bands at 157 k-points): 23 s on 4 vCPUs (AMD EPYC).", "r²SCAN single point with density of states (8 atoms, 245 k-points, 1,960-point k-mesh for the density of states): 19 s on 4 vCPUs (AMD EPYC).", "r²SCAN+SOC single point with density of states (8 atoms, 245 k-points, 1,960-point k-mesh for the density of states): 27 s on 16 vCPUs (AMD EPYC).", "Together these used 34 vCPU-minutes."]}}